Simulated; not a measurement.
{"film": "CoSi2", "face": "CoSi₂(110)", "precursor": "Co(acac)2", "co_reactants": ["Si3H8"], "abbreviations": {"Hacac": "acetylacetone (enol), C5H8O2", "acac": "acetylacetonate, C5H7O2"}, "about": "A calculated cycle of thermal atomic layer deposition (ALD), in growth on one face of the film itself, so it says nothing of nucleation on another material. Its values are calculated, and use a measurement only where they say so. The precursor and the process may never have been tried, and volatility wasn't calculated. * marks an adsorbed species, (g) a gas and (s) a solid. Formulas show which atoms are joined, and no multiple bonds.", "caveat": "In rev-vdW-DF2's tests of this slab with Cl, CO and an adatom, a finer k-mesh than the energies' moved an energy of adsorption by up to 0.03 eV (1.8%), a wider cell (where the site was the same) by 0.02 eV (1.3%), and more held layers by 0.03 eV (1.8%), where the percentages are of those energies' mean size.", "series": ["Thermal ALD on CoSi₂(110) with Si3H8, in which the metal's precursor changes", "Thermal ALD on CoSi₂(110) from Co(acac)2, in which the co-reactant changes", "Thermal ALD from Co(acac)2 and Si3H8, in which the film or its face changes"], "conditions": "Co(acac)2 at 10 Pa for 2 s, then Si3H8 at 100 Pa for 10 s, each followed by 5 s in vacuum.", "method": {"slab": "The slab was cut from the crystal at rev-vdW-DF2's lattice (a = 5.349 Å), and is 7.6 Å thick, with its lowest 60% of atoms held and Co and Si outermost. In rev-vdW-DF2 its surface energy is 16% above that of the lowest face that was tried, (111), at chemical potentials midway between those of the film's equilibria with its two neighbouring solids.", "dft": "Plane-wave PAW DFT in our DFT code. Each adsorbed fragment and each step was calculated alone on a slab about 11 to 14 Å wide. Learned potentials proposed poses and paths, and rev-vdW-DF2 gave the structures and the adsorbates' harmonic vibrations. r²SCAN+rVV10, optB88-vdW and RPBE are single points on those. optB88-vdW is close kin to rev-vdW-DF2, so their agreement shows little. RPBE has no dispersion, and can leave a molecule unbound on those structures, which acts as a false barrier to its landing, so its kinetics means little for bulky precursors.", "network": "The steps were listed by rule: the loss of each ligand, the scissions of small fragments, chosen transfers of H and of ligands, and the ways to volatile products. A step outside that list may be faster. A metal complex or silane that any of our cycles doses is taken only in the pose in which it lands, even where a step makes it on the face. Some have a form that is lower by 0.2 to about 2 eV, so such a step can be far too slow. A larger ligand breaks down only by the one or two routes that a rough search with the learned potential PET-MAD found easiest, and takes H in one order. That choice matters: for one Ru precursor, adding other cycles' carbon fragments cut the growth 7 to 600 times, and the precursor's own deposition thousands of times.", "rates": "Harmonic transition-state theory, on the adsorbates' own modes less a saddle's lowest, with those under 50 cm⁻¹ raised to that, and ideal gases with their full entropy. There's no tunnelling, and equivalent paths count once. Diffusion and a molecule's landing in its adsorbed state are assumed to have no barrier. An atom joins or leaves a solid, with no barrier, as a bare adatom. On a flat face a lone one usually lies well above the solid, so the last ligand may leave more easily at a real step or island. A metal atom can also do so with one of the face's O, as at a kink, and in a further run with one halogen. Either can give etching, which may or may not be real. Where DFT's layers of a compound film's own elements, or of Al or Zn, gather into islands, atoms also pass straight between those and the solids, which can speed etching as well as growth, though a step's values are a lone adatom's. Other atoms first have to leave theirs.", "simulation": "Our own mean-field rate equations, with 15 sites a nm² and nothing fitted to measurements, ran from the clean face for up to 100 cycles. Residues can go on building up for thousands, so even a growth that isn't marked as still changing may later fall, or stop. By-products never return, one with a metal, Si or B but no C or H leaves no faster than its vapour pressure in that functional allows (where it isn't also a reactant, and the calculated solids and 100 Pa of O2 can make it up; RPBE's is often many powers of ten above the others', and can give false etching), and the face keeps its structure. In a cycle, residues stay on top and block the face, and a solid that their chemical potentials favour is only noted. The precursor was also run by itself, on the steps that all its cycles on this face share, and once more with its metal's carbides, nitrides, oxides and phosphides free to grow and one atomic layer of the film within reach. Any carbon of its own can also become graphite, with no barrier, in a third such run, and in no other. In those three its own O, and its N except on a nitride, are crowded as its other fragments are. No other solid has a surface of its own, so the model can miss the growth of an oxide that ends a real window. The cycles ended sooner only where they repeated exactly, or were very slow to integrate. Any others are marked as still changing if their deposit varied by over 5% plus 0.005 atoms a nm² in the last 30, unless they swing. A swing's mean can depend on the time steps. The metal and each calculated compound of the film's two elements can grow, with no barrier to nucleation or to mixing, though a bare metal atom reaches a compound only through its pure solid, and one atomic layer of the earlier film can react in each cycle, or in the whole of a reactant's run by itself. Many windows rest on that depth. Si or B that nothing takes up stays adsorbed, so its dose limits itself by assumption. Bare foreign adatoms that are under 1e-20 a site name no solid, unless the face also holds islands of them, or bare carbon chains.", "crowding": "A fragment's binding weakens as in DFT's layers of it, or of one with the same two or more atoms other than H, and steeply beyond the densest, which a small cell can make too sharp for a large ligand. Any other, and NH3, is raised by the layer's spreading pressure times its van der Waals footprint, and if it's volatile by at most its binding. Any attraction in DFT's layers is left out, unless single atoms gather into islands. A gas with a calculated vapour pressure counts as volatile above 1e-4 Pa, a sharp switch that can itself start or stop the growth. Only this cycle's own layers lend their curves, so another cycle on this face may crowd the same fragment differently. A molecule that may lie on top of the layer takes almost no room, so one that evaporates slowly can pile up past a layer. A metal complex's saddle is raised as its reactants are, and any other by the mean of its two sides. There are no hydrogen bonds between unlike species, so NH3 and H2O are hindered too much. In 5678 of our rev-vdW-DF2 calculations of a fragment or a saddle in a layer of another, made after this rule was chosen, the mean rise was 0.52 eV, and 0.80 eV by this rule, whose mean error was 0.50 eV (77% of the rises' mean size). 40% of those layers were of O, CO, Cl or F, and 75% on pure metals. A full layer can jam, since a step's products need their whole size in it, which can give a false lack of growth. Growth can be very sensitive to those sizes: making one residue 7% smaller cut one cycle's a hundredfold, and giving fragments that differ only in H their own sizes, in place of one, moved some onsets by over 200 K, in several functionals alike. The model also assumes that H crowds only H, that bare metal atoms crowd only each other, that a co-reactant's own O, N, halogen, Si, B, Al or Zn species crowd only each other (but for O beside a halide or oxide precursor), and that all the rest crowd each other. In DFT's layers those groups do crowd each other. The assumption stands in for a real layer's defects and for reactions on top of it, so the groups' amounts can add up to more than a real face holds. One further run has a single group. Where a layer was calculated in two cells, and its lone fragment binds more strongly in the wider one than in the narrower, that gain is left out, as is any smaller repulsion."}, "checks_against_measurements": ["This model missed our pass mark against published processes (70% of each outcome right, and temperatures within 50 K, better than guessing their median and 75% in order). So did an earlier version, whose cases guided its changes. It ran at its own doses, on flat faces, and is fitted to no case, but wasn't built blind to any. Growth counted, self-limited or not, at any temperature that the paper tried, unless one foreign solid stayed favoured. The figures are rev-vdW-DF2's. Its new cases are too few for a pass. Of 6 processes that grew the metal, it grew it in 3, but all of those are just old cases with one more dose. In 6 that grew an oxide or a nitride, it grew no metal, but nothing else either. For 7 precursors, its temperatures of decomposition were a mean 219 K from the published ones (42% of the absolute temperature; +162 K with its sign), or 120 K (23%; +40 K) if their carbon can become graphite, against 85 K for guessing their median. Many of the published ones are only upper bounds, and one is disputed. On the old cases, which are no test of the changes, it grew the metal in 19 of the 24 that did (RPBE in 4, and rev-vdW-DF2 in 2 if every adsorbate crowds every other), and wrongly in 3 of the 11 that didn't. It was off by 78 K (16%; +58 K) in 18 lowest reported temperatures of growth, against 47 K for guessing, and by 267 K (50%; +255 K) in 8 of decomposition, or 126 K (24%; +37 K) with graphite, against 86 K. Temperatures outside 50 to 650 °C count as those ends, and without graphite 9 of the 15 precursors didn't decompose below 650 °C. Most of the processes that grew the metal burn the ligands of Ru, Rh or Ir, and none confirms the model's growth from a chloride, or of a silicide or an aluminide.", "The model also missed our pass mark on published processes for Co, Cu, Ni, Pt, W and four nitrides, with no silicide or aluminide among them. They were listed beforehand, but the model was then changed after runs on closely related cycles, and a few weren't calculated. In rev-vdW-DF2 it grew the metal in 13 of 15 that did (7 if every adsorbate crowds every other, and 4 in RPBE), though two of those were only a Cu precursor's own decomposition. The count stayed at 13 until more of nitrogen's steps were added, which made it 14, but that came after these results had been seen, so the gain is no test. It grew the metal in just 2 of 12 more that had been set aside as poorer tests. It grew a conducting nitride in 2 of 10 that did, and only from 450 °C. Of 28 that gave an oxide, another nitride or nothing, it wrongly grew the conductor in 11 (4 with that crowding), and nothing in 14. With O₂ or O₃ as the only co-reactant, all 12 processes of Co, Cu, Ni and W really gave oxides, but it gave the metal in 7. It was off by a mean 122 K (23% of the absolute temperature; +89 K with its sign) in 11 lowest reported temperatures of growth, most of all on the nitrides, against 79 K for guessing their median. In 11 temperatures of decomposition, many only bounds and none on Cu or Ni, it was off by 264 K (51%; +264 K), or 135 K (26%; +84 K) with graphite, against 66 K. Those figures count as 650 °C the 2 that didn't grow below that, and the 7 that didn't decompose (1 with graphite).", "Against the tabulated enthalpies of 26 whole reactions of 12 precursors (halides, carbonyls and RuO₄), for each molecule of precursor, the mean absolute error was 1.57 eV (47% of the mean size) in rev-vdW-DF2, 1.59 (47%) in r²SCAN+rVV10, 1.94 (57%) in optB88-vdW and 1.76 (52%) in RPBE. Every one was too far uphill in every method, so the methods' spread doesn't show this error. VASP repeated three of them in all but RPBE, and was a further 0.05 to 0.36 eV uphill (2% to 13% of the error). In rev-vdW-DF2, 93 differences between them of over 0.3 eV (5.1 on average) were 15% off, and 95% had the right sign. So rev-vdW-DF2 missed our pass mark (0.5 eV and 15%). For 3 that burn two precursors' ligands, the mean absolute error was 5.53 eV (8.9% of the mean size) in rev-vdW-DF2, 4.46 (7.1%) in r²SCAN+rVV10, 5.67 (9.1%) in optB88-vdW and 4.88 (7.8%) in RPBE. So rev-vdW-DF2 missed our pass mark (the same).", "Against 15 barriers of small molecules on Ru, Rh, Ir and NiAl, derived from measurements (three are those of functionals that match molecular beams, one of them RPBE), the mean absolute error was 0.41 eV (46% of the mean size) in rev-vdW-DF2, 0.50 (55%) in r²SCAN+rVV10, 0.35 (39%) in optB88-vdW and 0.16 (18%) in RPBE. On average rev-vdW-DF2 put the 7 from the gas 0.56 eV (77%) too low, the 5 splittings on the surface 0.29 eV (31%) too low and the 3 recombinations 0.28 eV (22%) too high. In rev-vdW-DF2, 29 differences between them of over 0.2 eV (0.87 on average) were 58% off, and 86% had the right sign. So rev-vdW-DF2 missed our pass mark (0.2 eV and 25%, with differences under 50% off and 85% right in sign). RPBE met it. Trends between faces are barely tested. No measured case had a halogen, a precursor or a large ligand, or was on Mo or a silicide.", "Against 9 binding energies of H, O and small molecules on Ru, Rh and Ir, derived from measurements, the mean absolute error was 0.33 eV (29% of the mean size) in rev-vdW-DF2, 0.49 (43%) in r²SCAN+rVV10, 0.33 (29%) in optB88-vdW and 0.29 (25%) in RPBE. In rev-vdW-DF2, all of them were too strong. RPBE's error is mostly that of NH₃ and two alkanes, which it binds too weakly or not at all. In rev-vdW-DF2, 7 differences between them of over 0.2 eV (0.61 on average) were 25% off, and 100% had the right sign. So rev-vdW-DF2 missed our pass mark (0.2 eV and 25%, with differences under 50% off and 85% right in sign). Trends between faces are barely tested. No measured case had a halogen, a precursor or a large ligand, or was on Mo or a compound."], "this_network": {"fragments": 88, "steps": {"with a saddle": 111, "with no saddle on their lowest proposed path": 4, "with an estimated top": 4, "dropped, since a fragment of theirs falls apart by itself": 1}, "layers": 15}, "how_steps_are_given": "Each functional's list is the reaction energy and the barrier (electronic, in eV), and log10 of the rate constant per second at 200, 300 and 400 °C. All are for the bare face, and count from reactants that lie apart, so crowding changes them. A rate is the constant times each reactant's coverage, and a landing's is for one site at its dose's pressure. The bonds and the prefactor are rev-vdW-DF2's, and the prefactor goes with the electronic barrier at 300 °C. The lists of fastest steps rank only scissions, chosen transfers and desorption, and not additions or most other reverse steps, which may be faster.", "cycle": {"simulation": "rev-vdW-DF2's at 400 °C", "outcome": "no growth of CoSi2, with solid C favoured", "route": "A closed route for one unit of film, which doesn't run at any useful rate. It's pieced together from the commonest steps in any of that simulation's cycles, with a preference for taking up a co-reactant and for ordinary by-products.", "net": {"reaction": "Co(acac)2(g) + 2/3 Si3H8(g) → CoSi2(s) + 6/5 CH2CCCCH2(g) + 4 CO(g) + 109/15 H2(g)", "electronic energy, and free energy at 200, 300 and 400 °C with each gas at 1 bar, in eV": {"rev-vdW-DF2": [8.7, 0.18, -1.29, -2.76], "r²SCAN+rVV10": [10.32, 1.79, 0.33, -1.14], "optB88-vdW": [8.8, 0.27, -1.19, -2.67], "RPBE": [7.73, -0.8, -2.26, -3.74]}, "agreement": "The functionals disagree on the sign at 300 °C, where they differ by up to 2.59 eV, or 204% of its mean size.", "by_other_methods": {"about": "Enthalpy at 298 K, partly from measurement. The gases and the solid's free atoms are in each method, in Gaussians, with rev-vdW-DF2's vibrations. The atoms condense by their elements' measured enthalpies of sublimation (CRC Handbook, 2000), and a compound forms from its elements in rev-vdW-DF2. It has no spin–orbit coupling, whose lowering of a heavy atom would put deposition further downhill. No rate or simulation uses it. Against the tabulated enthalpies of 12 reductions of gaseous halides and oxides by H₂, the mean absolute error was 0.46 eV (20% of the mean size) in ωB97M-V, 0.55 (23%) in ωB97M(2) and 0.35 (15%) in CCSD(T). So ωB97M-V missed our pass mark (0.5 eV and 15%). On the 26 reactions by which the slabs' methods were checked, the mean absolute error was 0.72 eV (21% of the mean size) in ωB97M-V, 0.85 (25%) in ωB97M(2) and 0.32 (9.4%) in CCSD(T). On the 3 that burn ligands, the mean absolute error was 1.68 eV (2.7% of the mean size) in ωB97M-V, 1.68 (2.7%) in ωB97M(2) and 0.32 (2.1%) in CCSD(T) (on the 1 that gave a value). No scored case had Rh or Ir. The double hybrid ωB97M(2) can break down on Ni and Co complexes: it gives 4.0 eV for Ni(CO)4 → Ni + 4 CO, over twice CCSD(T)'s 1.9. No scored case had Co.", "enthalpy_at_25_°C_eV": {"ωB97M-V": 7.24, "ωB97M(2)": 7.24}}}, "doses": [{"dose": "Co(acac)2", "sum": "Co(acac)2(g) + 2 Si* → CoSi2(s) + 6/5 CH2CCCCH2(g) + 4/5 CH2CCCCH* + 17/5 H2(g) + 4 O*", "steps": [{"step": "Co(acac)2(g) → Co(acac)2*", "rev-vdW-DF2": [-3.08, 0.0, 3.7, 3.7, 3.6], "r²SCAN+rVV10": [-3.24, 0.0, 3.7, 3.7, 3.6], "optB88-vdW": [-3.13, 0.0, 3.7, 3.7, 3.6], "RPBE": [-0.18, 0.0, -2.6, -2.8, -2.9]}, {"step": "Co(acac)2* → Co(acac)* + acac*", "rev-vdW-DF2": [-1.63, 0.94, 3.5, 5.3, 6.5], "r²SCAN+rVV10": [-1.48, 0.51, 8.1, 9.1, 9.7], "optB88-vdW": [-1.41, 0.9, 4.0, 5.6, 6.8], "RPBE": [-1.59, 0.23, 11.1, 11.5, 11.8], "bonds_at_the_saddle": "Co–O 2.28 Å", "log10_prefactor": 13.6}, {"step": "Co(acac)* → Co(CH3C(O)CC(CH3)O)* + H*", "note": "Its top is the highest of several saddles.", "rev-vdW-DF2": [-0.03, 0.65, 6.7, 7.8, 8.6], "r²SCAN+rVV10": [-0.09, 0.73, 5.8, 7.1, 8.0], "optB88-vdW": [0.02, 0.7, 6.1, 7.4, 8.2], "RPBE": [-0.14, 0.53, 8.0, 8.9, 9.6], "bonds_at_the_saddle": "C–H 1.11 Å", "log10_prefactor": 13.5}, {"step": "Co(CH3C(O)CC(CH3)O)* → Co* + CH3C(O)CC(CH3)O*", "rev-vdW-DF2": [-0.48, 0.37, 8.7, 9.4, 9.9], "r²SCAN+rVV10": [-0.53, 0.36, 8.7, 9.4, 9.9], "optB88-vdW": [-0.57, 0.3, 9.3, 9.9, 10.3], "RPBE": [-0.43, 0.15, 10.9, 11.2, 11.5], "bonds_at_the_saddle": "Co–C 2.70 Å", "log10_prefactor": 12.6}, {"step": "acac* → CH3C(O)CC(CH3)O* + H*", "rev-vdW-DF2": [0.21, 0.66, 8.1, 9.1, 9.8], "r²SCAN+rVV10": [0.15, 0.7, 7.6, 8.6, 9.4], "optB88-vdW": [0.2, 0.67, 7.9, 8.9, 9.7], "RPBE": [0.23, 0.73, 7.3, 8.4, 9.2], "bonds_at_the_saddle": "C–H 1.88 Å", "log10_prefactor": 14.8}, {"step": "CH3C(O)CC(CH3)O* → CH3CCC(CH3)O* + O*", "times": "2", "rev-vdW-DF2": [-0.99, 0.58, 7.4, 8.4, 9.2], "r²SCAN+rVV10": [-1.04, 0.54, 7.8, 8.8, 9.5], "optB88-vdW": [-1.01, 0.68, 6.2, 7.5, 8.4], "RPBE": [-1.11, 0.47, 8.6, 9.4, 10.0], "bonds_at_the_saddle": "C–O 1.72 Å", "log10_prefactor": 13.5}, {"step": "CH3CCC(CH3)O* → CH3CCCCH3* + O*", "times": "2", "rev-vdW-DF2": [-0.79, 0.74, 4.8, 6.1, 7.0], "r²SCAN+rVV10": [-0.84, 0.65, 5.8, 6.9, 7.6], "optB88-vdW": [-0.82, 0.85, 3.7, 5.2, 6.2], "RPBE": [-0.79, 1.11, 0.9, 2.8, 4.2], "bonds_at_the_saddle": "C–O 1.54 Å", "log10_prefactor": 12.6}, {"step": "CH3CCCCH3* → CH3CCCCH2* + H*", "times": "2", "rev-vdW-DF2": [0.08, 0.54, 7.4, 8.2, 8.7], "r²SCAN+rVV10": [-0.12, 0.38, 9.2, 9.6, 10.0], "optB88-vdW": [0.07, 0.65, 6.2, 7.2, 7.9], "RPBE": [0.29, 0.95, 3.1, 4.6, 5.7], "bonds_at_the_saddle": "C–H 1.56 Å", "log10_prefactor": 12.9}, {"step": "CH3CCCCH2* → CH2CCCCH2* + H*", "times": "2", "rev-vdW-DF2": [0.37, 0.73, 6.2, 7.3, 8.0], "r²SCAN+rVV10": [0.3, 0.74, 6.0, 7.2, 8.0], "optB88-vdW": [0.51, 0.88, 4.5, 5.9, 6.9], "RPBE": [0.69, 1.02, 3.0, 4.7, 5.9], "bonds_at_the_saddle": "C–H 1.72 Å", "log10_prefactor": 13.6}, {"step": "CH2CCCCH2* → CH2CCCCH* + H*", "times": "4/5", "rev-vdW-DF2": [0.18, 0.6, 7.4, 8.4, 9.0], "r²SCAN+rVV10": [0.01, 0.55, 8.0, 8.8, 9.4], "optB88-vdW": [0.26, 0.67, 6.7, 7.8, 8.6], "RPBE": [0.29, 5.9, 7.1, 8.0], "bonds_at_the_saddle": "C–H 1.73 Å", "log10_prefactor": 13.7}, {"step": "CH2CCCCH2* → CH2CCCCH2(g)", "times": "6/5", "rev-vdW-DF2": [3.3, 3.3, -14.8, -8.8, -4.6], "r²SCAN+rVV10": [3.72, 3.72, -19.3, -12.5, -7.8], "optB88-vdW": [3.14, 3.14, -13.1, -7.4, -3.4], "RPBE": [1.86, 1.86, 0.5, 3.9, 6.2], "log10_prefactor": 20.2}, {"step": "2 H* → H2*", "times": "17/5", "rev-vdW-DF2": [0.13, 0.34, 10.7, 11.4, 11.8], "r²SCAN+rVV10": [0.29, 0.49, 9.2, 10.1, 10.7], "optB88-vdW": [0.09, 0.34, 10.7, 11.4, 11.8], "RPBE": [0.07, 0.31, 11.1, 11.7, 12.1], "bonds_at_the_saddle": "H–H 1.38 Å", "log10_prefactor": 14.4}, {"step": "H2* → H2(g)", "times": "17/5", "rev-vdW-DF2": [0.39, 0.39, 11.3, 11.8, 12.2], "r²SCAN+rVV10": [0.52, 0.52, 9.9, 10.7, 11.2], "optB88-vdW": [0.36, 0.36, 11.6, 12.1, 12.4], "RPBE": [0.22, 0.22, 13.0, 13.1, 13.1], "log10_prefactor": 15.3}, {"step": "Co* → Co(s)", "reaction_energy_eV": {"rev-vdW-DF2": 1.18, "r²SCAN+rVV10": 1.08, "optB88-vdW": 1.07, "RPBE": 1.26}}, {"step": "1/2 Co(s) + Si* → 1/2 CoSi2(s)", "times": "2", "reaction_energy_eV": {"rev-vdW-DF2": -0.68, "r²SCAN+rVV10": -0.55, "optB88-vdW": -0.61, "RPBE": -0.56}}]}, {"dose": "Si3H8", "sum": "2/3 Si3H8(g) + 4/5 CH2CCCCH* + 4 O* → 4 CO(g) + 58/15 H2(g) + 2 Si*", "steps": [{"step": "Si3H8(g) → SiH3SiHSiH2* + 2 H*", "times": "2/3", "note": "No minimum was found for Si3H8*, whose pieces stand for it.", "rev-vdW-DF2": [-2.39, 0.0, 4.9, 4.9, 4.8], "r²SCAN+rVV10": [-2.98, 0.0, 4.9, 4.9, 4.8], "optB88-vdW": [-2.16, 0.0, 4.9, 4.9, 4.8], "RPBE": [-1.23, 0.0, 4.9, 4.9, 4.8]}, {"step": "CH2CCCCH* → CH2CCC* + CH*", "times": "4/5", "rev-vdW-DF2": [0.23, 1.3, 0.3, 2.6, 4.3], "r²SCAN+rVV10": [0.05, 1.39, -0.7, 1.8, 3.6], "optB88-vdW": [0.2, 1.17, 1.7, 3.8, 5.3], "RPBE": [0.09, 1.16, 1.7, 3.8, 5.3], "bonds_at_the_saddle": "C–C 2.39 Å", "log10_prefactor": 14.0}, {"step": "SiH3SiHSiH2* → SiH2SiH* + SiH3*", "times": "2/3", "rev-vdW-DF2": [-0.97, 0.06, 11.6, 11.7, 11.7], "r²SCAN+rVV10": [-1.22, 0.1, 11.2, 11.3, 11.4], "optB88-vdW": [-0.86, 0.07, 11.6, 11.7, 11.7], "RPBE": [-0.83, 0.11, 11.1, 11.3, 11.4], "bonds_at_the_saddle": "Si–Si 2.40 Å", "log10_prefactor": 12.2}, {"step": "CH2CCC* → CH2C* + C2*", "times": "4/5", "rev-vdW-DF2": [0.79, 1.68, -3.9, -0.9, 1.3], "r²SCAN+rVV10": [0.79, 1.7, -4.2, -1.1, 1.1], "optB88-vdW": [0.6, 1.6, -3.0, -0.2, 1.9], "RPBE": [0.72, 1.64, -3.5, -0.6, 1.5], "bonds_at_the_saddle": "C–C 2.31 Å", "log10_prefactor": 13.9}, {"step": "SiH2SiH* → SiH2* + SiH*", "times": "2/3", "note": "Its lowest proposed path had no saddle. Any further barrier is the height of a pose on that path over the lowest one.", "rev-vdW-DF2": [0.08, 5.2, 6.6, 7.6], "r²SCAN+rVV10": [-0.08, 0.86, 4.1, 5.7, 6.9], "optB88-vdW": [0.24, 0.7, 5.8, 7.1, 8.0], "RPBE": [-0.01, 0.72, 5.6, 7.0, 7.9], "log10_prefactor": 13.3}, {"step": "CH2C* → CHC* + H*", "times": "4/5", "rev-vdW-DF2": [0.41, 1.16, 2.1, 4.0, 5.4], "r²SCAN+rVV10": [0.14, 0.96, 4.3, 5.8, 6.9], "optB88-vdW": [0.56, 1.36, 0.0, 2.3, 3.9], "RPBE": [0.53, 1.21, 1.6, 3.6, 5.1], "bonds_at_the_saddle": "C–H 1.55 Å", "log10_prefactor": 14.3}, {"step": "CHC* → C2* + H*", "times": "4/5", "rev-vdW-DF2": [0.43, 1.29, 0.8, 3.1, 4.6], "r²SCAN+rVV10": [0.31, 1.4, -0.4, 2.0, 3.7], "optB88-vdW": [0.41, 1.31, 0.6, 2.9, 4.5], "RPBE": [0.49, 1.3, 0.7, 2.9, 4.5], "bonds_at_the_saddle": "C–H 1.61 Å", "log10_prefactor": 14.4}, {"step": "C2* → 2 C*", "times": "8/5", "rev-vdW-DF2": [0.64, 1.59, -3.5, -0.6, 1.4], "r²SCAN+rVV10": [0.49, 1.84, -6.2, -2.8, -0.5], "optB88-vdW": [0.66, 1.55, -3.1, -0.3, 1.7], "RPBE": [0.55, 1.69, -4.5, -1.5, 0.7], "bonds_at_the_saddle": "C–C 2.17 Å", "log10_prefactor": 13.3}, {"step": "SiH3* → SiH2* + H*", "times": "2/3", "rev-vdW-DF2": [0.03, 0.17, 11.9, 12.2, 12.4], "r²SCAN+rVV10": [-0.13, 0.16, 12.1, 12.3, 12.5], "optB88-vdW": [0.15, 0.2, 11.6, 11.9, 12.2], "RPBE": [0.06, 0.19, 11.7, 12.0, 12.3], "bonds_at_the_saddle": "Si–H 2.33 Å", "log10_prefactor": 13.7}, {"step": "SiH2* → SiH* + H*", "times": "4/3", "rev-vdW-DF2": [-0.36, 0.02, 12.9, 12.9, 12.9], "r²SCAN+rVV10": [-0.53, 0.0, 13.0, 13.1, 13.1], "optB88-vdW": [-0.28, 0.09, 12.2, 12.3, 12.4], "RPBE": [-0.4, 0.0, 13.0, 13.1, 13.1], "bonds_at_the_saddle": "Si–H 2.02 Å", "log10_prefactor": 13.1}, {"step": "SiH* → Si* + H*", "times": "2", "rev-vdW-DF2": [0.36, 0.63, 7.0, 8.1, 8.9], "r²SCAN+rVV10": [0.41, 0.77, 5.5, 6.9, 7.9], "optB88-vdW": [0.27, 0.56, 7.8, 8.8, 9.5], "RPBE": [0.41, 0.68, 6.4, 7.7, 8.5], "bonds_at_the_saddle": "Si–H 2.20 Å", "log10_prefactor": 13.7}, {"step": "CH* + O* → HCO*", "times": "4", "rev-vdW-DF2": [1.52, 1.95, -7.4, -3.8, -1.3], "r²SCAN+rVV10": [1.79, 2.25, -10.7, -6.5, -3.6], "optB88-vdW": [1.5, 1.96, -7.5, -3.9, -1.4], "RPBE": [1.47, 2.02, -8.1, -4.4, -1.8], "bonds_at_the_saddle": "C–O 1.76 Å", "log10_prefactor": 13.3}, {"step": "HCO* → CO* + H*", "times": "4", "rev-vdW-DF2": [-0.49, 0.72, 6.4, 7.7, 8.6], "r²SCAN+rVV10": [-0.57, 0.77, 6.0, 7.3, 8.3], "optB88-vdW": [-0.44, 0.79, 5.8, 7.2, 8.2], "RPBE": [-0.67, 0.61, 7.6, 8.7, 9.4], "bonds_at_the_saddle": "C–H 1.13 Å", "log10_prefactor": 14.1}, {"step": "CO* → CO(g)", "times": "4", "rev-vdW-DF2": [1.72, 1.72, -1.8, 1.2, 3.3], "r²SCAN+rVV10": [1.85, 1.85, -3.2, 0.1, 2.4], "optB88-vdW": [1.71, 1.71, -1.7, 1.3, 3.4], "RPBE": [1.39, 1.39, 1.7, 4.1, 5.8], "log10_prefactor": 16.3}, {"step": "C* + H* → CH*", "times": "16/5", "rev-vdW-DF2": [-0.91, 0.87, 4.3, 5.9, 7.0], "r²SCAN+rVV10": [-0.86, 1.02, 2.8, 4.7, 6.0], "optB88-vdW": [-0.91, 0.89, 4.2, 5.8, 6.9], "RPBE": [-0.96, 0.9, 4.0, 5.7, 6.8], "bonds_at_the_saddle": "C–H 1.75 Å", "log10_prefactor": 13.6}, {"step": "2 H* → H2*", "times": "58/15", "values": "as above"}, {"step": "H2* → H2(g)", "times": "58/15", "values": "as above"}]}]}, "competing_reactions": {"fastest_steps_of_each_reactant_and_ligand": {"Co(acac)2*": [{"step": "Co(acac)2* → Co(acac)* + acac*", "values": "as above"}, {"step": "Co(acac)2* → Co(CH3C(O)CC(CH3)O)(acac)* + H*", "rev-vdW-DF2": [0.56, 1.27, 2.1, 4.2, 5.6], "r²SCAN+rVV10": [0.66, 1.43, 0.4, 2.8, 4.5], "optB88-vdW": [0.7, 1.3, 1.8, 3.9, 5.5], "RPBE": [0.32, 1.31, 1.7, 3.8, 5.4], "bonds_at_the_saddle": "C–H 1.83 Å", "log10_prefactor": 15.4}, {"step": "Co(acac)2* + H* → Co(acac)* + Hacac*", "note": "Its top isn't a converged saddle, but is held where a learned potential's was.", "rev-vdW-DF2": [-1.21, -9.1, -5.1, -2.4], "r²SCAN+rVV10": [-0.93, 2.24, -10.4, -6.3, -3.3], "optB88-vdW": [-0.95, 2.11, -9.0, -5.1, -2.3], "RPBE": [-1.01, 1.92, -6.9, -3.4, -0.9], "log10_prefactor": 13.5}, {"step": "Co(acac)2* → Co(acac)2(g)", "rev-vdW-DF2": [3.08, 3.08, -11.7, -6.0, -2.0], "r²SCAN+rVV10": [3.24, 3.24, -13.3, -7.3, -3.2], "optB88-vdW": [3.13, 3.13, -12.1, -6.4, -2.3], "RPBE": [0.18, 0.18, 13.0, 13.1, 13.1], "log10_prefactor": 21.1}], "acac*": [{"step": "acac* → CH3C(O)CC(CH3)O* + H*", "values": "as above"}, {"step": "acac* → CH3C(CH)O* + CH3CO*", "rev-vdW-DF2": [-0.03, 0.61, 7.5, 8.6, 9.4], "r²SCAN+rVV10": [-0.15, 0.64, 7.2, 8.3, 9.1], "optB88-vdW": [-0.02, 0.61, 7.6, 8.6, 9.4], "RPBE": [-0.21, 0.52, 8.5, 9.4, 10.1], "bonds_at_the_saddle": "C–C 2.16 Å", "log10_prefactor": 14.0}, {"step": "acac* → CH3CCHC(CH3)O* + O*", "rev-vdW-DF2": [-1.22, 0.56, 7.6, 8.5, 9.2], "r²SCAN+rVV10": [-1.37, 0.56, 7.5, 8.5, 9.2], "optB88-vdW": [-1.24, 0.59, 7.2, 8.2, 8.9], "RPBE": [-1.21, 0.67, 6.4, 7.5, 8.4], "bonds_at_the_saddle": "C–O 1.78 Å", "log10_prefactor": 13.4}]}, "the_precursor_alone": {"about": "One dose and purge of the precursor on the clean face at 400 °C, in rev-vdW-DF2's simulation.", "gases_given_off_less_taken_up_per_nm2": {"H2(g)": 4.1, "Co(acac)2(g)": -1.1, "C2H2(g)": 0.23, "CH3CCH(g)": 0.22}, "left_on_each_nm2": {"Si*": 7.1, "O*": 4.2, "Co*": 3.9, "CH2CCCCH*": 1.5, "CH2CCC*": 0.47, "C2*": 0.13}, "one_of_its_routes": "Co(acac)2(g) → Co* + 2 CH2CCCCH* + 4 H2(g) + 4 O*", "steps": [{"step": "Co(acac)2(g) → Co(acac)2*", "values": "as above"}, {"step": "Co(acac)2* → Co(acac)* + acac*", "values": "as above"}, {"step": "Co(acac)* → Co(CH3C(O)CC(CH3)O)* + H*", "values": "as above"}, {"step": "Co(CH3C(O)CC(CH3)O)* → Co* + CH3C(O)CC(CH3)O*", "values": "as above"}, {"step": "acac* → CH3C(O)CC(CH3)O* + H*", "values": "as above"}, {"step": "CH3C(O)CC(CH3)O* → CH3CCC(CH3)O* + O*", "times": "2", "values": "as above"}, {"step": "CH3CCC(CH3)O* → CH3CCCCH3* + O*", "times": "2", "values": "as above"}, {"step": "CH3CCCCH3* → CH3CCCCH2* + H*", "times": "2", "values": "as above"}, {"step": "CH3CCCCH2* → CH2CCCCH2* + H*", "times": "2", "values": "as above"}, {"step": "CH2CCCCH2* → CH2CCCCH* + H*", "times": "2", "values": "as above"}, {"step": "2 H* → H2*", "times": "4", "values": "as above"}, {"step": "H2* → H2(g)", "times": "4", "values": "as above"}]}, "by_thermodynamics": {"about": "Each reactant's most favourable overall reaction by itself or with the film, whatever its rate, among the calculated solids and this network's gases, by rev-vdW-DF2's free energy at 300 °C.", "Co(acac)2": {"reaction": "13 CoSi2(s) + Co(acac)2(g) → 14 CoSi(s) + 2 SiO2(s) + 10 SiC(s) + 7 H2(g)", "electronic energy, and free energy at 200, 300 and 400 °C with each gas at 1 bar, in eV": {"rev-vdW-DF2": [-13.3, -16.89, -17.33, -17.77], "r²SCAN+rVV10": [-13.36, -16.95, -17.39, -17.83], "optB88-vdW": [-13.88, -17.47, -17.92, -18.35], "RPBE": [-9.16, -12.75, -13.19, -13.63]}, "agreement": "The functionals agree on the sign at 300 °C, where they differ by up to 4.73 eV, or 29% of its mean size."}, "Si3H8": {"reaction": "Si3H8(g) → 3 Si(s) + 4 H2(g)", "electronic energy, and free energy at 200, 300 and 400 °C with each gas at 1 bar, in eV": {"rev-vdW-DF2": [-0.87, -2.29, -2.55, -2.82], "r²SCAN+rVV10": [-0.72, -2.15, -2.41, -2.68], "optB88-vdW": [-0.78, -2.2, -2.47, -2.74], "RPBE": [-0.21, -1.63, -1.89, -2.16]}, "agreement": "The functionals agree on the sign at 300 °C, where they differ by up to 0.66 eV, or 28% of its mean size."}}, "decomposition_in_the_gas": {"method": "Single points in Gaussian bases in our DFT code, on PBE0-D3(BJ) structures, for the single steps that a search with the learned potential OrbMol-v2 found likeliest. Saddles have transition-state theory's rates, and bonds that break without one a ceiling, from rejoining at every collision. The rates are for 10 Pa of the vapour in 100 Pa of N2, and are forward ones alone, so less is lost where the products rejoin. Surfaces, chains and routes of several steps aren't counted, and can be far faster. Against 5 measured rates of silanes' and aluminium alkyls' eliminations at high pressure, the rates were off by a mean factor of 18.1 in ωB97M-V, 19.8 in PBE0-D3(BJ) and 86.0 in r²SCAN-D4. As free-energy barriers, in ωB97M-V, 8 differences between them of over 0.2 eV (0.68 on average) were 29% off, and 100% had the right sign. So ωB97M-V missed our pass mark (tenfold, with differences under 50% off and 85% right in sign). No transition metal's rate was checked, nor the slowing at low pressure. These rates aren't in the simulation.", "Co(acac)2": {"fastest_at_400_°C": "Co(acac)2 → Co(acac)(CH3) + CH3C(O)CHCO", "log10 of a ceiling on the calculated channels' forward rate per second at 200, 300 and 400 °C": {"ωB97M-V": [-13.3, -8.4, -4.9], "PBE0-D3(BJ)": [-13.6, -8.6, -5.1], "r²SCAN-D4": [-11.6, -6.2, -3.0], "ωB97M(2)": [-12.9, -8.0, -4.6]}}, "Si3H8": {"fastest_at_400_°C": "Si3H8 → SiH3SiH + SiH4", "log10 of a ceiling on the calculated channels' forward rate per second at 200, 300 and 400 °C": {"ωB97M-V": [-6.4, -2.3, 0.6], "PBE0-D3(BJ)": [-8.8, -4.2, -1.2], "r²SCAN-D4": [-8.9, -4.2, -1.1], "ωB97M(2)": [-6.9, -2.7, 0.2], "CCSD(T)": [-7.0, -2.7, 0.2]}}}}, "simulated_growth": {"about": "Simulated every 25 °C. Growth is the metal's atoms a nm² in the last cycle, and counts from 0.15. It's unlimited, as in chemical vapour deposition, if it's over 30 or if a dose of the precursor by itself still deposits over a quarter as much after 200 to 1,900 s of it, on the shared steps, which lack any traps or routes that this cycle's add. That deposit may then still be changing, by tenfold or more. What one reactant deposits otherwise is named at about that share, and etching is a net loss of the metal. Such rates assume an endless supply of gas. Self-limited growth needn't be saturated, since the cycle may clear the residues that stop a reactant by itself. A window is where growth is self-limited, the metal's share of the deposit is within 9 at.% of the film's, the precursor doesn't go on depositing with its residues, and no foreign solid is named. One is named only if it's favoured at the end of every dose (in unlimited growth, of the precursor's), among the elements and the incomplete set of compounds, nearly all binary, that were calculated. The face also has to hold over one atom a nm² of each of its foreign elements, even if only in whole ligands, so a solid may be favoured within a window too. Of several, the one that gains most for each of its atoms is named, though another may be more stable. All four functionals put every checked deposition from a halide, a carbonyl or RuO4 too far uphill, by about half of its enthalpy's mean size, so a lack of growth, or etching, may be false even where they agree.", "doubt": "The precursor's carbon has no sink in the model's main runs, so any that stays shuts the face, and limits the growth by assumption. A lack of deposition by the precursor alone, or a window's upper end, is therefore no sign that it's stable. In the other limit, if its carbon can also become graphite with no barrier, which may be too easy, the precursor alone still stops up to 650 °C in rev-vdW-DF2. Other residues, or fragments that don't reach bare C, can still shut the face, so that is no sign of stability either. Each functional takes free Co(acac)2 at its own lowest spin, with 1 unpaired electron in rev-vdW-DF2, but 3 in r²SCAN+rVV10. On the face they all began from rev-vdW-DF2's spin, so one that favours another may bind it too weakly, by up to several tenths of an eV.", "rev-vdW-DF2": {"outcomes": {"50 to 650 °C": "no growth of CoSi2, with solid C favoured"}, "°C": [100, 150, 200, 250, 300, 350, 400], "Co in a cycle": [0, 0, 0, 0, 0, 0, 0], "Si in a cycle": [0.0099, 0, 0, 0, 0, 0, 0], "Co from the precursor alone, with no sink for its carbon": [0, 0, 0, 0, 0, 0, 0], "Co from the precursor alone, if its residues can form solids, and its carbon graphite, with no barrier": [0, 0, 0, 0, 0, 0.019, 0.0069], "still_changing_in_the_last_cycle": "100 and 550 to 600 °C", "C left in broken ligands by its first dose": [20, 19, 15, 9.4, 9.5, 9.6, 9.5], "at_400_°C_where_the_cycles_give_no_growth": {"left_on_each_nm2": {"Si*": 15, "O*": 4.2, "CH2CCC*": 1.7, "C2*": 1.0}, "most_limiting_step": "None was confirmed. Making CH2CCCCH2* → CH2CCCCH2(g) ten times faster both ways raises the growth a few cycles later from 2.3e-06 to 5.4e-06, the most of 34 tried that pile up no residue, but that gain fades. Over the last 20 of 200 more cycles the mean growth is 2.7e-07 with that haste, and 1.5e-07 without. No other step was followed so long."}}, "r²SCAN+rVV10": {"outcomes": {"50 °C": "no growth of CoSi2, with solid SiO2 favoured", "75 to 100 °C": "no growth of CoSi2, with solid SiC favoured", "125 to 650 °C": "no growth of CoSi2, with solid C favoured"}, "°C": [100, 150, 200, 250, 300, 350, 400], "Co in a cycle": [0, 0, 0, 0, 0, 0, 0], "Si in a cycle": [0, 0, 0, 0, 0, 0, 0], "Co from the precursor alone, with no sink for its carbon": [0, 0, 0, 0, 0, 0, 0], "Co from the precursor alone, if its residues can form solids, and its carbon graphite, with no barrier": [0, 0, 0, 0, 0, 0, 0.015], "still_changing_in_the_last_cycle": "75 °C", "C left in broken ligands by its first dose": [12, 12, 10, 10, 10, 10, 9.7], "at_400_°C_where_the_cycles_give_no_growth": {"left_on_each_nm2": {"Si*": 15, "O*": 4.7, "CH2CCC*": 1.4, "C2*": 1.4}, "most_limiting_step": "The face is still slowly filling with C and O, of which the doses remove less than they bring."}}, "optB88-vdW": {"outcomes": {"50 to 600 °C": "no growth of CoSi2, with solid C favoured", "625 to 650 °C": "self-limited growth, with solid C favoured"}, "°C": [100, 150, 200, 250, 300, 350, 400], "Co in a cycle": [0, 0, 0, 0, 0, 0, 0], "Si in a cycle": [0, 0, 0, 0, 0, 0, 0], "Co from the precursor alone, with no sink for its carbon": [0, 0, 0, 0, 0, 0, 0], "Co from the precursor alone, if its residues can form solids, and its carbon graphite, with no barrier": [0, 0, 0, 0, 0, 0, 0], "C left in broken ligands by its first dose": [22, 20, 12, 7.9, 8.8, 8.7, 8.4], "at_400_°C_where_the_cycles_give_no_growth": {"left_on_each_nm2": {"Si*": 15, "O*": 4.8, "CH2CCC*": 1.6, "C2*": 0.77}, "most_limiting_step": "Co(acac)2* → Co(acac)* + acac*, in the dose and purge of Co(acac)2. Its barrier on the bare face is 0.90 eV. Made ten times faster both ways, it raises the growth a few cycles later from 1.1e-07 to 1e-06, the most of 34 tried that pile up no residue. Over the last 20 of 200 more cycles the mean growth is 3.1e-07 with that haste, and 3.2e-08 without."}}, "RPBE": {"outcomes": {"50 to 650 °C": "no growth of CoSi2"}, "°C": [100, 150, 200, 250, 300, 350, 400], "Co in a cycle": [0, 0, 0, 0, 0, 0, 0], "Si in a cycle": [0.0097, 0, 0, 0, 0, 0, 0], "Co from the precursor alone, with no sink for its carbon": [0, 0, 0, 0, 0, 0, 0], "Co from the precursor alone, if its residues can form solids, and its carbon graphite, with no barrier": [0, 0, 0, 0, 0, 0, 0], "still_changing_in_the_last_cycle": "100 to 125 °C", "C left in broken ligands by its first dose": [0.0076, 0.0057, 0, 0, 0, 0, 0], "at_400_°C_where_the_cycles_give_no_growth": {"left_on_each_nm2": {"Si*": 15, "O*": 0.38, "C2*": 0.12}, "most_limiting_step": "None was confirmed. Making Si3H8(g) → SiH3SiHSiH2* + 2 H* ten times faster both ways raises the growth a few cycles later from 0.0012 to 0.002, the most of 20 tried that pile up no residue, but that gain fades. Over the last 20 of 200 more cycles the mean growth is 0.00016 with that haste, and 0.00021 without. No other step was followed so long."}}, "rev-vdW-DF2, if every adsorbate crowds every other": {"50 to 125 °C": "no growth of CoSi2, with solid C favoured", "150 to 350 °C": "no growth of CoSi2, with solid SiO2 favoured", "375 to 500 °C": "no growth of CoSi2, with solid C favoured", "525 to 650 °C": "no growth of CoSi2, with solid SiO2 favoured"}}, "one_simulated_cycle": {"about": "Cycle 100 of rev-vdW-DF2's simulation at 400 °C, on each nm². Only the largest amounts are given.", "doses": [{"dose": "Co(acac)2", "gases_given_off_less_taken_up": {}, "left_after_its_purge": {"Si*": 15, "O*": 4.2, "CH2CCC*": 1.7, "C2*": 1.0}, "change_in_solids": {}}, {"dose": "Si3H8", "gases_given_off_less_taken_up": {}, "left_after_its_purge": {"Si*": 15, "O*": 4.2, "CH2CCC*": 1.7, "C2*": 1.0}, "change_in_solids": {}}]}, "simulated_window_up_to_400_°C": {"rev-vdW-DF2": "none", "r²SCAN+rVV10": "none", "optB88-vdW": "none", "RPBE": "none", "agreement": "No functional has one.", "rev-vdW-DF2, if every adsorbate crowds every other": "none"}}